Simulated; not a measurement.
{"material": "Ir(111) on Al-ended Ti₃AlC₂(0001) (312 MAX structure)", "family": "metal films on ceramics with which they would react", "design": {"metal": "Ir(111)", "substrate": "Ti3AlC2(0001):Al"}, "interface": "Ir(111) on Al-ended Ti₃AlC₂(0001) (312 MAX structure)", "metal_structure": "fcc", "model": "A clean film on a clean face, at 0 K. It is strained to a common cell with at least six of its atoms to a layer, and never to a smaller one or a multiple of that, even where the two lattices match, so it usually meets the face at many different sites. The work of adhesion is the work to part them, or twice the metal's surface energy if that is less. The contact angle follows from it by the Young–Dupré equation.", "method": "r²SCAN+rVV10 with PAW at 450 eV, in the DFT code. The learned potential PET-MAD searched for the face's reconstruction and the film's placing, and DFT relaxed the lowest that it found, with the ceramic's lower half held and the film's outer layers rigid. There is no dipole correction. Each material's crystal and surface energy, and an insulator's band edges, were calculated once beforehand, and aren't among this design's timed runs.", "check_against_measurements": {"summary": "This method failed its check. On 45 pairs that would react, changes in the work of adhesion were 1.3 J/m² from those of liquid drops, mostly read at second hand, where 0.45 was allowed and predicting none gives 0.94. Under half of the large changes had the right sign. The drops' works were divided by 0.78, for temperature. A real drop lies on the products of its reaction, while this film lies on the unreacted crystal. The angle was not scored, and the height and any barrier are unchecked.", "properties": {}}, "warnings": ["This face's ending names its highest atoms, or an ionic crystal's highest cation, which needn't make up its whole outer plane."], "work_of_adhesion_J_per_m2": 4.77, "work_to_part_J_per_m2": 4.77, "work_to_part_before_sides_relax_J_per_m2": 5.15, "work_to_part_by_PET_MAD_J_per_m2": 4.41, "given_back_as_sides_relax_J_per_m2": {"film": 0.1, "ceramic": 0.28}, "contact_angle_degrees": 50, "metal_surface_energy_J_per_m2": 2.91, "ceramic_surface_energy_mean_of_both_faces_J_per_m2": 2.29, "first_layer_above_highest_ceramic_atom_angstrom": 1.97, "first_layer_to_nearest_ceramic_atom": {"Ir–Ti": {"least_angstrom": 4.38, "mean_angstrom": 4.53, "film_atoms": 9, "film_atoms_near_the_least": 9, "near_means_within_angstrom": 0.35}, "Ir–C": {"least_angstrom": 5.51, "mean_angstrom": 5.59, "film_atoms": 9, "film_atoms_near_the_least": 9, "near_means_within_angstrom": 0.35}, "Ir–Al": {"least_angstrom": 2.48, "mean_angstrom": 2.51, "film_atoms": 9, "film_atoms_near_the_least": 9, "near_means_within_angstrom": 0.35}}, "in_the_top_angstrom_of_a_cell_of_the_bare_face": "1 Al", "area_angstrom2": 56.9, "film_principal_strains": [-0.0034, -0.0034], "angle_as_laid_between_film_shortest_in_plane_bond_and_face_shortest_repeat_degrees": 19.1, "k_mesh": [4, 4, 1], "crystals": ["Ti₃AlC₂ is indexed in P63/mmc, with a = 3.064 Å, c = 18.600 Å, as DFT relaxed it. It started from the Materials Project's entry mp-3747, which PET-MAD relaxed first."], "structure_relaxed_by_PET_MAD": {"cell_angstrom": [[1.532, -7.96, 0.0], [7.66, -2.653, 0.0], [0.0, 0.0, 36.117]], "elements": ["Ti", "Ti", "Ti", "Ti", "Ti", "Ti", "Ti", "C", "C", "C", "C", "C", "C", "C", "Ti", "Ti", "Ti", "Ti", "Ti", "Ti", "Ti", "C", "C", "C", "C", "C", "C", "C", "Ti", "Ti", "Ti", "Ti", "Ti", "Ti", "Ti", "Al", "Al", "Al", "Al", "Al", "Al", "Al", "Ti", "Ti", "Ti", "Ti", "Ti", "Ti", "Ti", "C", "C", "C", "C", "C", "C", "C", "Ti", "Ti", "Ti", "Ti", "Ti", "Ti", "Ti", "C", "C", "C", "C", "C", "C", "C", "Ti", "Ti", "Ti", "Ti", "Ti", "Ti", "Ti", "Al", "Al", "Al", "Al", "Al", "Al", "Al", "Ir", "Ir", "Ir", "Ir", "Ir", "Ir", "Ir", "Ir", "Ir", "Ir", "Ir", "Ir", "Ir", "Ir", "Ir", "Ir", "Ir", "Ir", "Ir", "Ir", "Ir", "Ir", "Ir", "Ir", "Ir", "Ir", "Ir", "Ir", "Ir", "Ir", "Ir", "Ir", "Ir", "Ir", "Ir", "Ir"], "positions_angstrom": [[4.596, -6.191, 5.5], [1.532, -6.191, 5.5], [3.064, -3.538, 5.5], [7.66, -6.191, 5.5], [1.532, -0.884, 5.5], [6.128, -3.538, 5.5], [6.128, -8.845, 5.5], [6.128, -7.076, 6.523], [3.064, -7.076, 6.523], [4.596, -4.422, 6.523], [1.532, -4.422, 6.523], [3.064, -1.769, 6.523], [7.66, -4.422, 6.523], [7.66, -9.729, 6.523], [7.66, -7.961, 7.852], [4.596, -7.961, 7.852], [6.128, -5.307, 7.852], [3.064, -5.307, 7.852], [4.596, -2.654, 7.852], [1.532, -2.654, 7.852], [0.0, -0.0, 7.852], [4.596, -6.192, 9.13], [1.532, -6.192, 9.13], [3.064, -3.538, 9.13], [7.66, -6.192, 9.13], [1.532, -0.885, 9.13], [6.128, -3.538, 9.13], [6.128, -8.845, 9.13], [6.128, -7.076, 10.205], [3.064, -7.076, 10.205], [4.596, -4.423, 10.205], [1.532, -4.423, 10.205], [3.064, -1.769, 10.205], [7.66, -4.423, 10.205], [7.66, -9.73, 10.205], [7.66, -7.96, 12.492], [4.596, -7.96, 12.492], [6.128, -5.307, 12.492], [3.064, -5.307, 12.492], [4.596, -2.653, 12.492], [1.532, -2.653, 12.492], [0.0, 0.0, 12.492], [6.134, -7.081, 14.783], [3.068, -7.081, 14.783], [4.6, -4.426, 14.784], [1.535, -4.427, 14.783], [3.067, -1.772, 14.783], [7.666, -4.426, 14.783], [7.664, -9.732, 14.783], [4.599, -6.198, 15.855], [1.532, -6.196, 15.86], [3.068, -3.542, 15.856], [7.666, -6.2, 15.86], [1.537, -0.89, 15.859], [6.134, -3.543, 15.856], [6.135, -8.846, 15.86], [7.664, -7.964, 17.185], [4.608, -7.964, 17.161], [6.142, -5.324, 17.151], [3.052, -5.312, 17.151], [4.608, -2.642, 17.152], [1.534, -2.664, 17.161], [7.66, -2.65, 17.16], [6.144, -7.083, 18.491], [3.051, -7.076, 18.439], [4.602, -4.427, 18.413], [1.531, -4.435, 18.491], [3.083, -1.76, 18.439], [7.671, -4.446, 18.439], [7.662, -9.725, 18.492], [4.568, -6.178, 19.484], [1.544, -6.205, 19.581], [3.103, -3.522, 19.485], [7.672, -6.185, 19.58], [1.537, -0.888, 19.502], [6.136, -3.58, 19.486], [6.121, -8.847, 19.582], [7.667, -7.966, 21.98], [3.926, -7.525, 21.85], [5.896, -5.598, 21.882], [2.954, -4.966, 21.882], [4.97, -2.737, 21.884], [2.268, -2.294, 21.854], [7.624, -3.474, 21.851], [12.744, -13.889, 23.887], [10.183, -12.973, 23.972], [15.332, -14.72, 23.886], [12.274, -11.261, 23.971], [9.745, -10.306, 23.974], [14.82, -12.099, 23.986], [13.318, -16.545, 23.886], [10.73, -15.644, 23.984], [15.843, -17.41, 23.987], [13.8, -15.05, 26.198], [11.236, -14.165, 26.216], [16.329, -15.933, 26.227], [13.3, -12.418, 26.226], [10.736, -11.512, 26.204], [15.848, -13.272, 26.217], [14.315, -17.713, 26.216], [11.771, -16.799, 26.227], [16.864, -18.588, 26.241], [14.822, -16.229, 28.404], [12.268, -15.345, 28.404], [9.715, -14.46, 28.404], [14.311, -13.576, 28.404], [11.758, -12.691, 28.404], [9.204, -11.807, 28.404], [13.8, -10.922, 28.404], [11.247, -10.038, 28.404], [8.694, -9.153, 28.404], [12.779, -13.871, 30.617], [10.226, -12.986, 30.617], [15.332, -14.755, 30.617], [12.268, -11.217, 30.617], [9.715, -10.333, 30.617], [14.822, -12.102, 30.617], [13.29, -16.524, 30.617], [10.736, -15.64, 30.617], [15.843, -17.408, 30.617]]}, "structure_relaxed_by_DFT": {"cell_angstrom": [[1.532, -7.96, 0.0], [7.66, -2.653, 0.0], [0.0, 0.0, 36.117]], "elements": ["Ti", "Ti", "Ti", "Ti", "Ti", "Ti", "Ti", "C", "C", "C", "C", "C", "C", "C", "Ti", "Ti", "Ti", "Ti", "Ti", "Ti", "Ti", "C", "C", "C", "C", "C", "C", "C", "Ti", "Ti", "Ti", "Ti", "Ti", "Ti", "Ti", "Al", "Al", "Al", "Al", "Al", "Al", "Al", "Ti", "Ti", "Ti", "Ti", "Ti", "Ti", "Ti", "C", "C", "C", "C", "C", "C", "C", "Ti", "Ti", "Ti", "Ti", "Ti", "Ti", "Ti", "C", "C", "C", "C", "C", "C", "C", "Ti", "Ti", "Ti", "Ti", "Ti", "Ti", "Ti", "Al", "Al", "Al", "Al", "Al", "Al", "Al", "Ir", "Ir", "Ir", "Ir", "Ir", "Ir", "Ir", "Ir", "Ir", "Ir", "Ir", "Ir", "Ir", "Ir", "Ir", "Ir", "Ir", "Ir", "Ir", "Ir", "Ir", "Ir", "Ir", "Ir", "Ir", "Ir", "Ir", "Ir", "Ir", "Ir", "Ir", "Ir", "Ir", "Ir", "Ir", "Ir"], "positions_angstrom": [[4.596, -6.191, 5.5], [1.532, -6.191, 5.5], [3.064, -3.538, 5.5], [7.66, -6.191, 5.5], [1.532, -0.884, 5.5], [6.128, -3.538, 5.5], [6.128, -8.845, 5.5], [6.128, -7.076, 6.523], [3.064, -7.076, 6.523], [4.596, -4.422, 6.523], [1.532, -4.422, 6.523], [3.064, -1.769, 6.523], [7.66, -4.422, 6.523], [7.66, -9.729, 6.523], [7.66, -7.961, 7.852], [4.596, -7.961, 7.852], [6.128, -5.307, 7.852], [3.064, -5.307, 7.852], [4.596, -2.654, 7.852], [1.532, -2.654, 7.852], [0.0, -0.0, 7.852], [4.596, -6.192, 9.13], [1.532, -6.192, 9.13], [3.064, -3.538, 9.13], [7.66, -6.192, 9.13], [1.532, -0.885, 9.13], [6.128, -3.538, 9.13], [6.128, -8.845, 9.13], [6.128, -7.076, 10.205], [3.064, -7.076, 10.205], [4.596, -4.423, 10.205], [1.532, -4.423, 10.205], [3.064, -1.769, 10.205], [7.66, -4.423, 10.205], [7.66, -9.73, 10.205], [7.66, -7.96, 12.492], [4.596, -7.96, 12.492], [6.128, -5.307, 12.492], [3.064, -5.307, 12.492], [4.596, -2.653, 12.492], [1.532, -2.653, 12.492], [0.0, 0.0, 12.492], [6.133, -7.079, 14.783], [3.064, -7.079, 14.782], [4.598, -4.424, 14.778], [1.532, -4.426, 14.783], [3.066, -1.768, 14.782], [7.664, -4.425, 14.782], [7.662, -9.728, 14.783], [4.598, -6.194, 15.851], [1.53, -6.193, 15.861], [3.067, -3.539, 15.851], [7.665, -6.197, 15.861], [1.535, -0.887, 15.857], [6.131, -3.54, 15.851], [6.133, -8.843, 15.861], [7.663, -7.963, 17.167], [4.601, -7.958, 17.148], [6.135, -5.319, 17.14], [3.059, -5.309, 17.14], [4.605, -2.649, 17.14], [1.539, -2.661, 17.148], [7.658, -2.657, 17.148], [6.136, -7.076, 18.464], [3.049, -7.074, 18.422], [4.6, -4.426, 18.396], [1.536, -4.43, 18.464], [3.081, -1.757, 18.422], [7.67, -4.444, 18.422], [7.659, -9.73, 18.464], [4.564, -6.169, 19.482], [1.542, -6.201, 19.546], [3.11, -3.523, 19.481], [7.667, -6.186, 19.547], [1.536, -0.887, 19.488], [6.128, -3.586, 19.48], [6.123, -8.849, 19.547], [7.667, -7.969, 21.939], [3.859, -7.513, 21.823], [5.865, -5.622, 21.838], [2.94, -4.928, 21.836], [5.0, -2.74, 21.837], [2.301, -2.247, 21.822], [7.64, -3.531, 21.822], [12.743, -13.878, 23.837], [10.194, -12.973, 23.937], [15.339, -14.72, 23.839], [12.267, -11.246, 23.936], [9.738, -10.312, 23.938], [14.809, -12.087, 23.939], [13.309, -16.542, 23.837], [10.726, -15.651, 23.938], [15.853, -17.405, 23.939], [13.799, -15.051, 26.134], [11.238, -14.171, 26.147], [16.34, -15.929, 26.158], [13.289, -12.412, 26.158], [10.735, -11.513, 26.149], [15.842, -13.271, 26.148], [14.318, -17.71, 26.148], [11.769, -16.812, 26.158], [16.863, -18.588, 26.18], [14.819, -16.228, 28.339], [12.266, -15.344, 28.339], [9.712, -14.459, 28.339], [14.308, -13.575, 28.339], [11.755, -12.69, 28.339], [9.202, -11.806, 28.339], [13.797, -10.921, 28.339], [11.244, -10.037, 28.339], [8.691, -9.152, 28.339], [12.776, -13.869, 30.553], [10.223, -12.985, 30.553], [15.329, -14.754, 30.553], [12.265, -11.216, 30.553], [9.712, -10.332, 30.553], [14.819, -12.1, 30.553], [13.287, -16.523, 30.553], [10.733, -15.638, 30.553], [15.84, -17.407, 30.553]]}, "notes_on_the_results": {"warnings": ["The ceramic itself would cleave for less than the work of adhesion, at 4.58 J/m².", "By PET-MAD's energies of known phases, these two would react, by 0.39 eV an atom. This is their contact before any new phase has grown."]}, "run_times": ["search of a film's placings with PET-MAD (120 atoms): 57 s on 16 vCPUs (Intel Xeon).", "r²SCAN+rVV10 relaxation of a slab, 5 runs (36 to 120 atoms): 43 to 1,170 s each on 16 vCPUs (AMD EPYC, Intel Xeon)."]}